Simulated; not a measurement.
{"formula": "Ce2N2Te", "space_group": "I4/mmm", "property": "relaxed structure and formation energy", "method": {"name": "r²SCAN", "program": "our DFT code", "known_error": "On compounds other than oxides and halides in our tests, it missed measured formation enthalpies by 0.06 eV per atom and volumes by 1.6% on average. Its competing phases and elements may have used any of our builds. Put on one zero, their energies agreed within 0.13 meV per atom in nine of ten, but about one magnetic run in fifty ended in another state."}, "notes": ["A learned potential took the relaxation's first steps, and DFT finished it. No distortion of lower symmetry was looked for, except any that an order of spins or orbitals brings, so the crystal may be unstable against one.", "The values with spin–orbit coupling rest on a further run, with no atom moved. All the others leave it out.", "The hull is built from a list of measured and predicted phases of these elements, in the same method. Most of those were relaxed by a learned potential and then loosely by DFT, which in a few left the potential's cell as it was.", "The formation energy is relative to fcc Ce, N₂ molecules and trigonal Te.", "With spin–orbit coupling a gap in r²SCAN is usually too narrow, so it needn't be nearer the real one than the gap without."], "caution": "Some of these results are doubtful; see the notes after them.", "structure": {"cell": {"a": 3.998, "c": 12.795}, "sites": [["Ce", "4e", 0, 0, 0.3361], ["N", "4d", 0, 0.5, 0.25], ["Te", "2a", 0, 0, 0]], "relaxed_in": "r²SCAN", "before_relaxation": {"source": "a calculated one, made by putting other elements into a structure from the Materials Project or the Crystallography Open Database and relaxing it with the learned potential PET-OMat", "space_group": "I4/mmm", "cell": {"a": 4.009, "c": 12.864}, "sites": [["Ce", "4e", 0, 0, 0.3362], ["N", "4d", 0, 0.5, 0.25], ["Te", "2a", 0, 0, 0]]}}, "values": {"formation_energy_eV_per_atom": -1.794, "energy_above_hull_meV_per_atom": 0, "cohesive_energy_eV_per_atom": 5.75, "band_gap_eV": 0.8, "gap_is_direct": true, "least_direct_gap_eV": 0.8, "density_g_per_cm3": 7.08, "volume_Å3_per_atom": 20.45, "magnetic_order": "none", "formation_energy_with_spin_orbit_eV_per_atom": -1.798, "band_gap_with_spin_orbit_eV": 0.58, "least_direct_gap_with_spin_orbit_eV": 0.58, "dimensions_of_bonding": 3, "is_polar": false, "nearest_neighbours_Å": {"Ce–N": 2.28, "Ce–Te": 3.52}, "neighbours": {"Ce": "4 N at 2.28 Å and 4 Te at 3.52 Å [CeN₄Te₄ square antiprism; 1 more Te at 4.30 Å]", "N": "4 Ce at 2.28 Å", "Te": "8 Ce at 3.52 Å"}, "shortest_distances_of_other_pairs_Å": {"Ce–Ce": 3.58}, "lowest_mixture_of_other_formulas": [{"formula": "Ce3N2Te2", "space_group": "Pnma", "share_of_atoms": 0.7, "formation_energy_eV_per_atom": -1.821, "structure_is_by_analogy": true}, {"formula": "Ce3N4", "space_group": "R-3m", "share_of_atoms": 0.233, "formation_energy_eV_per_atom": -1.582, "structure_is_by_analogy": true}, {"formula": "N2", "space_group": "Pa-3", "share_of_atoms": 0.067, "formation_energy_eV_per_atom": -0.016, "structure_is_from": "the Materials Project"}], "energy_above_that_mixture_meV_per_atom": -149}, "repeats": [{"of": "relaxation and ground state", "report": ["VASP relaxed Ce₂N₂Te again in r²SCAN, from our DFT code's structure but with its own starting spins, with VASP's own PAW files and energies of the elements. Our DFT code's values are in brackets.", "It has space group I4/mmm, with a = 4.000 Å (3.998 Å), c = 12.796 Å (12.795 Å), and no atom shifted by more than 0.002 Å within the cell.", "Formation energy: −1.792 eV per atom (−1.794).", "Volume: 20.47 Å³ per atom (20.45).", "Gap: 0.78 eV (0.80)."], "run_times": {"this_calculation": ["The learned potential PET-OMat, finite-difference Hessian to precondition DFT's relaxation (5 atoms): 8 s on 4 vCPUs (Intel Xeon)."]}}], "notes_on_the_results": {"notes": ["Through its 4 N and 4 Te, Ce shares faces with 5 Ce, edges with 8 Ce, and corners with 8 Ce.", "Learned potentials relaxed some other structures of this formula and put them higher, and DFT didn't calculate them. The nearest is in space group P-3m1, and is estimated to lie about 70 meV per atom higher.", "The relaxed crystal is itself among the listed phases, one built by analogy with a form of U₂N₂Te.", "No moments survive from a start with parallel spins.", "The band gap is direct, at Γ.", "Without spin–orbit coupling, a narrow gap in r²SCAN of a compound of Sb, Te, Hg or Tl can be too wide as well as too narrow."]}, "run_times": {"relaxation_and_ground_state": ["The learned potential PET-MAD, first guess at the structure, which DFT may not use (5 atoms): 15 s on 4 vCPUs (AMD EPYC).", "Our DFT code, r²SCAN single point, 4 runs (5 atoms): from 5 s (147 k-points) to 9 s (512 k-points) on 4 vCPUs, summing to 28 s.", "Our DFT code, r²SCAN relaxation (5 atoms, 200 k-points, 5 steps): 7 s on 4 vCPUs (AMD EPYC).", "Our DFT code, r²SCAN single point with band energies, 2 runs (5 atoms, 243 k-points): 6 s (bands at 17 k-points) and 11 s (bands at 127 k-points) on 4 vCPUs (AMD EPYC).", "Our DFT code, r²SCAN+SOC single point with band energies (5 atoms, 147 k-points, bands at 8 k-points): 9 s on 4 vCPUs (AMD EPYC).", "Our DFT code, r²SCAN+SOC single point with band energies (5 atoms, 147 k-points, with a search for the band edges over many further k-points): 7 s on 16 vCPUs (AMD EPYC).", "Together these used 6.9 vCPU-minutes."]}}